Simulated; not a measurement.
{"formula": "C12H8CdN8S2", "space_group": "P-1", "property": "effective masses", "method": {"name": "r²SCAN+rVV10 without spin–orbit coupling or phonons, as the bare bands' conductivity masses, averaged over each edge's carriers at 300 K", "program": "The DFT code and BoltzTraP2 26.3.1"}, "notes": ["A carrier's mass is the harmonic mean over directions.", "The distance to the next band is the least at one k-point, among the states within 0.1 eV of the edge.", "Values are capped at 50 mₑ. A heavier mass is only rough, and the interpolation's noise can make it far too light.", "Coordinates of k are in the reciprocal axes of the conventional cell.", "The remaining notes are on the crystal's structure and ground state.", "The gap in r²SCAN+rVV10 is typically 20 to 30% too narrow, by our tests."], "caution": "Some of these results are doubtful; see the notes after them.", "structure": {"cell": {"a": 5.491, "b": 7.176, "c": 9.363, "alpha": 94.81, "beta": 102.77, "gamma": 94.49}, "sites": [["Cd", "1a", 0, 0, 0], ["C", "2i", 0.0624, 0.796, 0.4357], ["C", "2i", 0.252, 0.1771, 0.7438], ["C", "2i", 0.3076, 0.3817, 0.4044], ["C", "2i", 0.3489, 0.3765, 0.5558], ["C", "2i", 0.4376, 0.7729, 0.9123], ["C", "2i", 0.459, 0.5065, 0.3486], ["N", "2i", 0.0513, 0.088, 0.7701], ["N", "2i", 0.1499, 0.8949, 0.3439], ["N", "2i", 0.1899, 0.2541, 0.6148], ["N", "2i", 0.3837, 0.1413, 0.107], ["H", "2i", 0.1716, 0.7556, 0.5371], ["H", "2i", 0.1632, 0.2872, 0.3294], ["H", "2i", 0.4407, 0.1859, 0.81], ["H", "2i", 0.4276, 0.5108, 0.2307], ["S", "2i", 0.1883, 0.6554, 0.9389]], "relaxed_in": "r²SCAN+rVV10", "starting_structure": "a measured one from the Crystallography Open Database"}, "values": {"electron_mass_mₑ": 5.6, "electron_masses_by_direction_mₑ": {"at 12° from [10−1]": 3.1, "at 23° from [101]": 6.2, "at 13° from the normal to the ac plane": 22}, "electron_mass_within_layers_mₑ": 4.4, "electron_density_of_states_mass_mₑ": 5.8, "effective_density_of_conduction_states_at_300_K_per_cm3": 3.5e+20, "conduction_bottom_at": "zone-boundary point k = (−0.5, 0.5, 0.5)", "distance_to_the_next_conduction_band_eV": 0.37, "hole_mass_mₑ": 2.2, "hole_masses_by_direction_mₑ": {"at 15° from a": 0.93, "at 17° from the normal to the ac plane": 3.9, "at 2° from the normal to the ab plane": "over 50"}, "hole_mass_within_layers_mₑ": 1.7, "hole_density_of_states_mass_mₑ": 3.3, "effective_density_of_valence_states_at_300_K_per_cm3": 1.5e+20, "valence_top_at": "zone-boundary point k = (0.5, 0, −0.5)", "distance_to_the_next_valence_band_eV": 0.19}, "ground_state": {"method": "r²SCAN+rVV10", "program": "dft", "energy_above_hull_meV_per_atom": 263, "magnetic_order": "none"}, "notes_on_the_results": {"notes": ["Holes, whose edge lies at the zone-boundary point k = (0.5, 0, −0.5): 0.93 mₑ at 15° from a, 3.86 at 17° from the normal to the ac plane and 59 at 2° from the normal to the ab plane, with a harmonic mean of 2.22. Within the layers the mass runs from 0.96 mₑ at 9° from a to 7.45 at 2° from [01−1], with a harmonic mean of 1.70. Their density-of-states mass, with all bands and valleys, is 3.29 mₑ. At the edge's own wavevector, the next band lies 0.31 eV lower. Among the states within 0.1 eV of the edge, that vertical distance falls to about 0.19 eV."], "on_the_method": {"known_error": "We have no test on bands as narrow as its electrons', whose masses depend strongly on the functional, and whose real carriers often hop as small polarons, while in our tests the holes' masses of nine semiconductors were 13% off HSE06's."}}, "run_times": {"this_property": ["r²SCAN+rVV10 single point with band energies, 5 runs (31 atoms, 30 k-points): from 15 s (bands at 82 k-points) to 37 s (bands at 320 k-points) on 16 vCPUs (AMD EPYC), summing to 2.0 min.", "BoltzTraP2, band interpolation and Boltzmann transport (31 atoms, 6 bands, 600 irreducible k-points): 7 s on 4 vCPUs (Intel Xeon).", "Together these used 33 vCPU-minutes."]}}